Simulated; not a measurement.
{"formula": "Ca6Sn2O", "space_group": "P-3m1", "property": "Mössbauer parameters", "of": {"nucleus": "119Sn"}, "method": {"name": "r²SCAN", "program": "dft", "known_error": "In our tests its isomer shifts missed 27 measured ones by 0.12 mm/s on average, and its splittings were typically a quarter off, and too large for tin(II)."}, "notes": ["The parameters are for atoms at rest. Velocities are for the γ ray of 23.87 keV. The splitting has the sign of eQVzz, for the excited level's tabulated quadrupole moment Q of −132 mb (Stone, IAEA, INDC(NDS)-0833, 2021).", "The isomer shift is against CaSnO₃ or SnO₂, from the density at the nucleus by a straight line that is fitted to the measured shifts of 27 sites. How well it ranks similar crystals hasn't been tested.", "Spin–orbit coupling is left out, which can move the gradients at and beside Sn. In our tests it moved some heavy elements' by next to nothing, and Bi's in Bi₂Se₃ by over half."], "caution": "The crystal's structure or ground state is in some doubt; see the notes after the results.", "structure": {"cell": {"a": 6.937, "c": 5.695}, "sites": [["Ca", "6i", 0.1631, 0.8369, 0.2417], ["Sn", "2d", "1/3", "2/3", 0.7507], ["O", "1a", 0, 0, 0]], "relaxed_in": "r²SCAN", "starting_structure": "a calculated one from the Alexandria database"}, "values": {"sites": {"Sn": {"isomer_shift_mm_per_s": 1.71, "quadrupole_splitting_mm_per_s": -0.31, "Vzz_1e21_V_per_m2": 3.8, "asymmetry": 0, "Vzz_axis": "along c"}}}, "ground_state": {"method": "r²SCAN", "program": "dft", "energy_above_hull_meV_per_atom": 62, "magnetic_order": "none"}, "notes_on_the_results": {"notes": ["By Löwdin's projections, Sn's valence shell holds 1.43 s and 3.67 p electrons, of which the p orbital along the axis of Vzz holds 1.22 electrons, and the two across it 1.22 each on average. These counts move charge from anions to cations, so they compare only between sites with like neighbours, and to about 0.03 electron. In our tests an imbalance of under 0.2 electron followed the gradient poorly. In a few test crystals an s electron was worth about +3.6 mm/s of shift, and a p electron −0.4.", "The remaining notes are on the crystal's structure and ground state.", "Another structure of this formula, one from Alexandria in space group Fm-3m, lies 32 meV per atom below the crystal.", "In r²SCAN, a gap as narrow as this crystal's is often half the real one, or less."]}, "run_times": {"this_property": ["r²SCAN single point with electric field gradients (9 atoms, 189 k-points): 9 s on 4 vCPUs (AMD EPYC).", "r²SCAN single point (9 atoms, 189 k-points): 12 s on 4 vCPUs (AMD EPYC).", "Together these used 84 vCPU-seconds."]}}